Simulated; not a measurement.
{"formula": "NdPO4", "space_group": "P2_1/c", "property": "the elastic constants, and the bulk, shear and Young's moduli", "method": {"name": "small strains, starting from the crystal as relaxed in r²SCAN", "program": "VASP 6.6.1", "run_in": "r²SCAN", "as_run": ["VASP strained the relaxed crystal, in r²SCAN."], "in_general": "The cell is strained slightly along each independent direction, its atoms are relaxed, and the elastic constants are read from the stresses, in the ground state's own method and magnetic order. The moduli are Hill's means for a dense polycrystal at 0 K. They say how a perfect crystal gives at first, and nothing of when it yields or breaks. Our DFT code, VASP or ABINIT gives the forces and stresses, and our own scripts fit the constants to them. Outside our DFT code they also relax the atoms, and they correct VASP's stress for its cutoff.", "caveats": ["Our PAW files hold the 4f electrons of Nd in the core, as those of a trivalent ion, so its 4f moments and levels are left out unless a method treats that shell by name."]}, "notes": ["VASP strained the relaxed crystal, in r²SCAN."], "values": {"bulk_modulus_in_GPa": 126, "shear_modulus_in_GPa": 62, "Young's_modulus_in_GPa": 161}, "structure": {"cell": {"a": 6.405, "b": 6.981, "c": 8.149, "beta": 126.15}, "sites": [["Nd", "4e", 0.183, 0.1575, 0.2827], ["P", "4e", 0.3097, 0.6623, 0.1968], ["O", "4e", 0.1175, 0.6678, 0.6188], ["O", "4e", 0.1922, 0.505, 0.251], ["O", "4e", 0.3355, 0.6048, 0.0272], ["O", "4e", 0.4132, 0.2127, 0.1254]], "relaxed_in": "r²SCAN", "starting_structure": "a measured one from the Crystallography Open Database"}, "notes_on_the_results": {"notes": ["Elastic constants in GPa (atoms relaxed under strains of about 1%, x along a and y in the plane of a and b): C₁₁ = 273, C₁₂ = 73.3, C₁₃ = 75.4, C₂₂ = 235, C₂₃ = 75.2, C₃₃ = 199, C₄₄ = 57.2, C₅₅ = 53.2, C₆₆ = 54.9, C₁₅ = −0.7, C₂₅ = −18.8, C₃₅ = −15.5, C₄₆ = −14.5.", "A polycrystal, by Hill's mean: bulk modulus 126 GPa, shear modulus 62.5 GPa, Young's modulus 161 GPa, Poisson's ratio 0.29."]}, "run_times": {"this_calculation": ["The learned potential PET-OMat, finite-difference Hessian to precondition DFT's relaxation, 9 runs (24 atoms): 13 to 18 s each on 4 vCPUs (AMD EPYC), summing to 2.3 min.", "VASP, r²SCAN relaxation in a fixed cell for the elastic constants, 9 runs (24 atoms, 72 k-points): from 5.2 min (2 steps) to 19 min (4 steps) on 16 vCPUs, summing to 99 min.", "Together these used 27 vCPU-hours."]}}